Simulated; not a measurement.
{"formula": "AuGa5Te8", "space_group": "C2", "property": "Seebeck coefficient against doping and temperature", "of": {"carriers": "electrons"}, "method": {"name": "Boltzmann equation at a constant relaxation time, on HSE06's bands with spin–orbit coupling, as our own script fitted them to its levels and r²SCAN's", "program": "The DFT code and BoltzTraP2 26.3.1", "known_error": "In our tests on five undoped semimetals at 300 K, it had the wrong sign in two, and missed the measured coefficients by 8 to 79 μV/K, while it gave another, Fe₂VAl, a false gap of about 1 eV. In later tests with the DFT code on ScAs and WSi₂, whose bands overlap by over 1 eV, it had the right signs, and missed their small coefficients by up to 7 μV/K. In our tests on 16 doped crystals with gaps under 1 eV in r²SCAN, it missed 66 measured coefficients by 20 μV/K in the median, and nine in ten by under 70. Our checks add no k-points between the lines that a note describes, so a value can occasionally be off by several times what they show, above all where many bands cross near an edge, as in a supercell."}, "notes": ["The undoped values hang on the gap, and the coefficient above all on the assumption that electrons and holes have the same relaxation time. At 300 K they hold only for a perfect crystal, since a real one's defects can outnumber so few carriers.", "Each mass is that of one parabolic band with as many electrons and the same conductivity or Seebeck coefficient. Those are of the electrons alone, and count the undoped crystal's own among them.", "The values without an axis are for grains of all orientations side by side. In so low a symmetry the axes are the conductivity's principal ones, which are found anew at each doping and temperature.", "While one sign of carrier conducts, the coefficient depends on how the relaxation time changes with energy, and not on its length. The second set of values has scattering in proportion to the density of states, which in doped crystals missed measurements by more, nearly always falling short, and sometimes had the wrong sign.", "Doping only moves the Fermi level in the static crystal's bands, which is crude at 10²¹ per cm³. Phonon drag and polarons are left out, and whether the crystal can be so doped or so heated isn't calculated.", "The remaining notes are on the crystal's structure and ground state.", "The ground state's two gaps alone don't show whether spin–orbit coupling has inverted the bands.", "Without spin–orbit coupling, a narrow gap in r²SCAN+rVV10 of a compound of Sb, Te, Hg or Tl can be too wide as well as too narrow.", "With spin–orbit coupling a gap in r²SCAN+rVV10 is usually too narrow, unless the bands are inverted, so it needn't be nearer the real one than the gap without."], "caution": "Some of these results are doubtful; see the notes after them.", "structure": {"cell": {"a": 8.474, "b": 11.872, "c": 8.479, "beta": 90.29}, "sites": [["Au", "2a", 0, 0, 0], ["Ga", "2a", 0, 0.4861, 0], ["Ga", "2b", 0, 0.0105, 0.5], ["Ga", "2b", 0, 0.4974, 0.5], ["Ga", "4c", 0.2351, 0.2481, 0.2494], ["Te", "4c", 0.0079, 0.6304, 0.2475], ["Te", "4c", 0.0274, 0.1363, 0.7466], ["Te", "4c", 0.2448, 0.868, 0.4825], ["Te", "4c", 0.2492, 0.3596, 0.9846]], "relaxed_in": "r²SCAN+rVV10", "starting_structure": "a guess, made by putting other elements into another crystal's structure, and relaxing or resizing it with learned potentials"}, "values": {"net_doping_per_cm3": [1e+18, 1e+19, 1e+20, 1e+21], "seebeck_coefficient_microvolt_per_K": {"300 K": [-283, -132, -53, null], "600 K": [-394, -231, -101, null], "900 K": [-225, -284, -142, null]}, "seebeck_coefficient_with_scattering_by_density_of_states_microvolt_per_K": {"300 K": [-214, -51, -20, null], "600 K": [-305, -132, -40, null], "900 K": [-260, -189, -62, null]}, "seebeck_coefficient_by_axis_microvolt_per_K": {"best conducting": {"300 K": [-283, -127, -51, null], "600 K": [-392, -225, -99, null], "900 K": [-265, -283, -142, null]}, "second": {"300 K": [-280, -138, -51, null], "600 K": [-391, -236, -106, null], "900 K": [-173, -287, -150, null]}, "third": {"300 K": [-286, -133, -55, null], "600 K": [-400, -236, -97, null], "900 K": [-227, -283, -134, null]}}, "conductivity_over_relaxation_time_1e18_per_ohm_m_s": {"300 K": [0.15, 1.4, 10, null], "600 K": [0.14, 1.2, 9.9, null], "900 K": [0.34, 1.1, 9.3, null]}, "conductivity_over_relaxation_time_by_axis_1e18_per_ohm_m_s": {"best conducting": {"300 K": [0.2, 1.8, 12, null], "600 K": [0.17, 1.6, 12, null], "900 K": [0.4, 1.4, 11, null]}, "second": {"300 K": [0.13, 1.2, 9.3, null], "600 K": [0.12, 1.1, 9.0, null], "900 K": [0.32, 1.0, 8.6, null]}, "third": {"300 K": [0.13, 1.2, 9.3, null], "600 K": [0.12, 1.1, 8.8, null], "900 K": [0.3, 0.99, 8.1, null]}}, "undoped_seebeck_coefficient_microvolt_per_K": {"300 K": -311, "600 K": -205, "900 K": -155}, "undoped_seebeck_coefficient_with_scattering_by_density_of_states_microvolt_per_K": {"300 K": -579, "600 K": -349, "900 K": -255}, "undoped_seebeck_coefficient_by_axis_microvolt_per_K": {"best conducting": {"300 K": -332, "600 K": -264, "900 K": -209}, "second": {"300 K": -232, "600 K": -121, "900 K": -90}, "third": {"300 K": -371, "600 K": -216, "900 K": -158}}, "undoped_conductivity_over_relaxation_time_1e18_per_ohm_m_s": {"300 K": 0.00014, "600 K": 0.034, "900 K": 0.3}, "undoped_conductivity_over_relaxation_time_by_axis_1e18_per_ohm_m_s": {"best conducting": {"300 K": 0.00017, "600 K": 0.04, "900 K": 0.35}, "second": {"300 K": 0.00013, "600 K": 0.032, "900 K": 0.29}, "third": {"300 K": 0.00011, "600 K": 0.028, "900 K": 0.26}}, "undoped_carriers_of_each_sign_per_cm3": {"300 K": 600000000000000.0, "600 K": 1.8e+17, "900 K": 1.9e+18}, "fermi_level_above_the_conduction_band_bottom_eV": {"300 K": [-0.01, 0.08, 0.25, null], "600 K": [-0.1, 0.03, 0.24, null], "900 K": [-0.15, -0.03, 0.21, null]}, "conductivity_mass_in_electron_masses": {"300 K": [0.18, 0.2, 0.27, null], "600 K": [0.22, 0.23, 0.28, null], "900 K": [0.25, 0.26, 0.3, null]}, "seebeck_mass_in_electron_masses": {"300 K": [0.19, 0.24, 0.38, null], "600 K": [0.27, 0.29, 0.39, null], "900 K": [0.33, 0.34, 0.41, null]}, "highest_power_factor_over_relaxation_time_1e10_W_per_m_K2_s": {"300 K": 3.1, "600 K": 10, "900 K": 19}, "doping_at_that_power_factor_per_cm3": {"300 K": 4e+19, "600 K": 9e+19, "900 K": 1e+20}, "seebeck_coefficient_at_that_power_factor_microvolt_per_K": {"300 K": -78, "600 K": -106, "900 K": -121}, "with_a_coefficient_of_at_least_100_microvolt_per_K": {"highest_power_factor_over_relaxation_time_1e10_W_per_m_K2_s": {"300 K": 2.9}, "doping_at_that_power_factor_per_cm3": {"300 K": 2e+19}, "seebeck_coefficient_at_that_power_factor_microvolt_per_K": {"300 K": -101}}, "gap_of_these_bands_eV": 0.44}, "ground_state": {"method": "r²SCAN+rVV10", "program": "dft", "energy_above_hull_meV_per_atom": 4, "magnetic_order": "none"}, "notes_on_the_results": {"notes": ["The bands are r²SCAN's, corrected by a fit to HSE06's own levels at 35 k-points. Near the edges the fit misses a point that is left out of it by about 2 meV, on average.", "The bands have a gap of 0.44 eV, against a gap of 0.11 eV in r²SCAN with spin–orbit coupling. HSE06 was made self-consistent on a thin k-mesh, which can widen a narrow gap by about 0.05 eV.", "Within 0.3 eV of their bottom, the conduction bands have minima at Γ (one valley) and at the zone-boundary point k = (0, 1, 0) (one valley, 0.10 eV higher). Here k is in the reciprocal axes of the conventional cell. Valleys with a barrier of under 15 meV between them count as one. Where two bands cross, the interpolation can make the crossing look like a valley.", "The sums count the calculated bands' states within 1.2 eV of the band edges, with BoltzTraP2's limit on the Fermi function's argument (fd._FD_XMAX) set to 60. For the second set, our script finds the mean squared velocity at each energy in bins of 0.005 meV, on up to eight randomly shifted k-meshes.", "BoltzTraP2 interpolated the bands from 992 k-points that symmetry leaves distinct, and misses further points near the edges by about 1 meV. The crystal's lattice planes lie up to 8.5 Å apart, so each k-point near a band edge was put on a line of 20 across the zone, at right angles to those planes. As a check, the sums were repeated with lines of half as many, and with a Fourier series that is smoother from one line to the next, each time with other random shifts. That changes the given tables of Seebeck coefficients and conductivities by 3% or less, with a coefficient's size taken as at least 86 μV/K and at most 500.", "The undoped crystal's own electrons and holes change the coefficient by 10 μV/K or more up to 10¹⁸ per cm³ at 600 K and up to 10¹⁹ at 900 K, and the second set's often at heavier doping and lower temperature too. Those values hang on the gap, and on giving electrons and holes the same relaxation time.", "A null Seebeck coefficient at one doping is where the Fermi level would lie over 0.5 eV beyond the gap, which wasn't calculated.", "The highest power factor is sought among the dopings of 10¹⁷ to 10²¹ per cm³ that give the coefficient the carriers' own sign, and leave the Fermi level within 0.5 eV of the gap. At 300 K its coefficient is under 100 μV/K in size, so the carriers' own conduction of heat would leave a poor thermoelectric."]}, "run_times": {"this_property": ["r²SCAN single point (14 atoms, 24 k-points): 19 s on 4 vCPUs (AMD EPYC).", "r²SCAN single point (14 atoms, 5×5×5 k-mesh): 19 s on 16 vCPUs (AMD EPYC).", "r²SCAN single point with band energies, 2 runs (14 atoms, 63 k-points): 21 s (bands at 13 k-points) and 44 s (bands at 113 k-points) on 16 vCPUs (AMD EPYC).", "r²SCAN single point with band energies (14 atoms, 63 k-points, bands at 5 k-points): 42 s on 4 vCPUs (AMD EPYC).", "r²SCAN+SOC single point with band energies, 8 runs (14 atoms, 48 k-points): from 37 s (bands at 39 k-points) to 2.1 min (bands at 43 k-points) on 16 vCPUs, summing to 9.6 min.", "Gaussian-process model of a hybrid's correction to the bands, 3 runs: 1 s each on 4 vCPUs (Intel Xeon), summing to 3 s.", "HSE06+SOC single point with band energies, 3 runs (14 atoms, 8 k-points, light settings): from 2.2 min (bands at 9 k-points) to 4.7 min (bands at 12 k-points) on 32 vCPUs, summing to 11 min.", "r²SCAN+SOC single point with band energies, 11 runs (14 atoms, 48 k-points): from 94 s (bands at 71 k-points) to 7.0 min (bands at 72 k-points) on 16 vCPUs (Intel Xeon), summing to 45 min.", "BoltzTraP2, band interpolation and Boltzmann transport, 3 runs (14 atoms, 16 bands): from 45 s to 2.0 min (both of those: 992 irreducible k-points) on 4 vCPUs (AMD EPYC), summing to 4.2 min.", "BoltzTraP2, band interpolation and search for valleys (14 atoms, 16 bands, 212 irreducible k-points): 23 s on 4 vCPUs (AMD EPYC).", "Together these used 21 vCPU-hours."]}}